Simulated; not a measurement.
{"formula": "SrCeCuSe2S", "space_group": "Cmcm", "property": "effective masses", "method": {"name": "r²SCAN+rVV10 without spin–orbit coupling or phonons, as the bare bands' conductivity masses, averaged over each edge's carriers at 300 K", "program": "The DFT code and BoltzTraP2 26.3.1", "known_error": "We have no test on magnets or on bands as narrow as its holes', whose masses depend strongly on the functional, and whose real carriers often hop as small polarons."}, "notes": ["A carrier's mass is the harmonic mean over directions.", "The distance to the next band is the least at one k-point, among the states within 0.1 eV of the edge.", "The masses are averaged over magnetic domains.", "The moments are held in their order, which a real crystal may have lost at 300 K. Another order, even of nearly the same energy, can halve or double a heavy mass.", "Values are capped at 50 mₑ. A heavier mass is only rough, and the interpolation's noise can make it far too light.", "The remaining notes are on the crystal's structure and ground state.", "r²SCAN leaves the 4f electron of trivalent Ce at the Fermi level, which can make an insulator a metal. A partly filled 4f shell has several states in r²SCAN, and a calculation can end in one that is up to 0.1 eV per atom above the lowest.", "Beside the open 4f shell of trivalent Ce, Eu or Yb, the gap in r²SCAN+rVV10 usually opens at the 4f levels, and was 4 to 8 times too narrow in our tests on five oxides.", "r²SCAN+rVV10 can choose the wrong magnetic order, or give one to a crystal that really has none."], "caution": "Some of these results are doubtful; see the notes after them.", "structure": {"cell": {"a": 4.118, "b": 13.273, "c": 10.702}, "sites": [["Sr", "4c", 0, 0.2624, 0.25], ["Ce", "4a", 0, 0, 0], ["Cu", "4c", 0, 0.5278, 0.25], ["Se", "8f", 0, 0.3534, 0.5749], ["S", "4c", 0, 0.9298, 0.25]], "relaxed_in": "r²SCAN+rVV10", "starting_structure": "a calculated one from the Open Quantum Materials Database"}, "values": {"electron_mass_mₑ": 0.72, "electron_masses_by_direction_mₑ": {"along a": 0.49, "along b": 0.8, "along c": 1.2}, "electron_density_of_states_mass_mₑ": 0.76, "effective_density_of_conduction_states_at_300_K_per_cm3": 1.7e+19, "distance_to_the_next_conduction_band_of_its_spin_eV": 0.32, "hole_mass_mₑ": "over 50", "hole_masses_by_direction_mₑ": {"along a": "over 50", "along c": "over 50", "along b": "over 50"}, "hole_density_of_states_mass_mₑ": 30, "effective_density_of_valence_states_at_300_K_per_cm3": 4.1e+21, "distance_to_the_next_valence_band_of_its_spin_eV": 0.0}, "ground_state": {"method": "r²SCAN+rVV10", "program": "dft", "energy_above_hull_meV_per_atom": 3, "magnetic_order": "antiferromagnetic", "kind_of_order_is_decided_in_this_method": false}, "notes_on_the_results": {"notes": ["Holes: 120 mₑ along a, 250 along c and 280 along b, with a harmonic mean of 190. Their density-of-states mass, with all bands and valleys, is 29.9 mₑ. At the edge's own wavevector, the next band of its spin lies 0.03 eV lower. Among the states within 0.1 eV of the edge, that vertical distance falls to zero.", "The gap of these bands, 0.41 eV, is well under HSE06's, 2.01, so their edges may be other states than the real ones, or have other shapes.", "The conduction band may be cerium's 4f, which r²SCAN misplaces.", "The magnetic cell is twice as large as the crystal's primitive cell. That folds the bands, so the next band can be the same one, brought from another wavevector.", "The remaining notes are on the crystal's structure and ground state.", "The magnetic order is undecided, since the lowest states are too close to rank with confidence.", "The gap depends on the order: in r²SCAN+rVV10 and on the same k-points, another state, with a net moment of 1.0 μB per formula unit, has a gap that is 0.09 eV narrower."]}, "run_times": {"this_property": ["r²SCAN+rVV10 single point with band energies, 7 runs (24 atoms, 72 k-points, spin-polarised): from 2.3 min (bands at 1 k-point) to 9.9 min (bands at 320 k-points) on 16 vCPUs (Intel Xeon), summing to 33 min.", "BoltzTraP2, band interpolation and Boltzmann transport (24 atoms, 8 bands, 328 irreducible k-points): 8 s on 4 vCPUs (AMD EPYC).", "Together these used 8.8 vCPU-hours."]}}